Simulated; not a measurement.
{"formula": "Ag2Mo2O7", "space_group": "P-1", "property": "dielectric response", "method": {"name": "r²SCAN perturbation theory, at 0 K", "program": "dft"}, "notes": ["The indices and the reflectance, at normal incidence, hold well below the gap and above the vibrations, and the polarisability is by Clausius and Mossotti's relation. A single permittivity is a mean over directions, and the single index and the reflectance follow from the mean electronic permittivity. The principal indices are listed lowest first, and the birefringence is their spread.", "Tensors have x along a and y in the plane of a and b, and a Born tensor is that of the atom at its site's listed position, with a row for each direction of the field. An element's sites are numbered in the structure's order.", "The listed frequencies are harmonic, at Γ and transverse, with each degenerate set given once. Stability away from Γ wasn't calculated.", "The remaining notes are on the crystal's structure and ground state.", "r²SCAN puts Cu's and Ag's filled d levels too high, so such a compound's gap is typically 0.8 to 1.5 eV too narrow, and can close."], "caution": "Some of these results are doubtful; see the notes after them.", "structure": {"cell": {"a": 6.07, "b": 7.523, "c": 7.672, "alpha": 111.51, "beta": 92.5, "gamma": 113.14}, "sites": [["Ag", "2i", 0.2061, 0.2135, 0.2255], ["Ag", "2i", 0.2266, 0.7286, 0.5428], ["Mo", "2i", 0.2408, 0.7295, 0.0433], ["Mo", "2i", 0.3293, 0.3247, 0.7472], ["O", "2i", 0.075, 0.3789, 0.8928], ["O", "2i", 0.1388, 0.7502, 0.8383], ["O", "2i", 0.1669, 0.0537, 0.6667], ["O", "2i", 0.2501, 0.3902, 0.5647], ["O", "2i", 0.3571, 0.6409, 0.2682], ["O", "2i", 0.374, 0.9904, 0.2174], ["O", "2i", 0.4955, 0.3347, 0.0329]], "relaxed_in": "r²SCAN", "starting_structure": "a measured one from the Crystallography Open Database"}, "values": {"static_permittivity": 16.7, "electronic_permittivity": 5.48, "ionic_permittivity": 11.2, "refractive_index": 2.34, "principal_refractive_indices": [2.221, 2.329, 2.464], "birefringence": 0.243, "reflectance_below_the_gap": 0.161, "electronic_polarisability_Å3_per_formula_unit": 20.9, "static_permittivity_tensor": [[23.3, 2.0, 2.1], [2.0, 16.0, 0.9], [2.1, 0.9, 10.7]], "electronic_permittivity_tensor": [[6.01, -0.24, -0.08], [-0.24, 5.19, -0.23], [-0.08, -0.23, 5.23]], "born_charges_e": [{"site": "Ag1", "mean": 1.29, "tensor": [[1.21, 0.21, -0.14], [0.08, 1.45, -0.26], [-0.14, 0, 1.22]]}, {"site": "Ag2", "mean": 1.38, "tensor": [[1.31, -0.05, -0.05], [-0.11, 1.36, 0.09], [0.07, 0.01, 1.47]]}, {"site": "Mo1", "mean": 5.73, "tensor": [[7.12, -0.11, 0.55], [-0.13, 4.99, 0.44], [-0.2, -0.27, 5.09]]}, {"site": "Mo2", "mean": 5.48, "tensor": [[7.14, -0.97, 0.01], [0.24, 5.06, -0.2], [-0.19, -0.35, 4.25]]}, {"site": "O1", "mean": -2.77, "tensor": [[-4.51, -1.1, 1.26], [-1.4, -2.17, -0.12], [1.61, -0.04, -1.64]]}, {"site": "O2", "mean": -1.67, "tensor": [[-1.46, 0.28, -0.87], [0.34, -1.3, 0.94], [-0.55, 0.8, -2.25]]}, {"site": "O3", "mean": -1.43, "tensor": [[-0.88, -0.07, 0.08], [-0.25, -2.74, -0.59], [0.08, -0.22, -0.68]]}, {"site": "O4", "mean": -1.91, "tensor": [[-1.57, 0.83, -0.71], [0.54, -1.81, 0.99], [-0.57, 1.05, -2.37]]}, {"site": "O5", "mean": -2.16, "tensor": [[-3.85, 0.09, -0.55], [-0.19, -1.2, 0.3], [-0.46, 0.37, -1.43]]}, {"site": "O6", "mean": -1.51, "tensor": [[-0.83, -0.01, -0.03], [0.01, -1.88, -1.24], [0.03, -1.06, -1.82]]}, {"site": "O7", "mean": -2.43, "tensor": [[-3.7, 0.91, 0.44], [0.88, -1.75, -0.35], [0.32, -0.29, -1.85]]}], "infrared_active_frequencies_cm-1": [45, 53, 62, 82, 103, 118, 130, 150, 167, 200, 208, 219, 242, 265, 291, 313, 337, 349, 355, 373, 402, 429, 443, 549, 668, 721, 822, 850, 878, 910], "permittivity_that_each_adds": [0.21, 1.68, 2.4, 0.74, 0.2, 0.25, 0.11, 0.14, 0.19, 0.04, 0.04, 1.41, 0.08, 0.07, 0.76, 0.02, 0.08, 0.24, 0.21, 0.07, 0.26, 0.2, 0.02, 1.01, 0.19, 0.19, 0.2, 0.04, 0.07, 0.07], "other_optical_frequencies_cm-1": [37, 45, 53, 55, 65, 86, 104, 115, 143, 151, 159, 181, 196, 220, 226, 247, 268, 301, 314, 338, 344, 361, 385, 407, 458, 489, 600, 660, 727, 825, 831, 882, 923], "highest_polar_longitudinal_frequency_cm-1": 943}, "measured": ["Measured: highest zone-centre phonon 913 cm⁻¹ (powder, Raman).", "Measured: static permittivity 13.3 (ceramic, microwave, sintered at 460 C).", "Measured: static permittivity 13.3 (ceramic, microwave frequency, sintered at 460 °C)."], "ground_state": {"method": "r²SCAN", "program": "dft", "energy_above_hull_meV_per_atom": 0, "magnetic_order": "none"}, "notes_on_the_results": {"notes": ["The k-mesh may be coarse for the vibrations. It wasn't refined further, since a small error in their forces would change the static permittivity by under 4%.", "Of the 11.2 that the ions add to the mean permittivity, 2.40 comes from the vibration at 62 cm⁻¹ (kinetic energy 74% Ag, 14% Mo and 12% O), 1.68 from that at 53 cm⁻¹ (74% Ag, 15% Mo and 11% O) and 1.41 from that at 219 cm⁻¹ (80% O and 12% Mo). The lowest vibration that adds 0.1 or more is at 45 cm⁻¹ (98% Ag), and adds 0.21. The polar vibrations' mean frequency, weighted by what each adds and taken over inverse squares, is 85 cm⁻¹.", "The lowest optical vibration's kinetic energy is 95% Ag, and the highest one's 89% O and 11% Mo.", "The structure's symmetry forbids piezoelectricity."], "on_the_method": {"known_error": "In our tests against measurements, in r²SCAN, electronic permittivities over 5, in transition metals' compounds, were typically 16% too high (12 crystals), and static ones under 20 in those compounds were 13% off (10, mostly measured at room temperature)."}}, "run_times": {"this_property": ["r²SCAN DFPT Γ-point phonons, permittivity and Born charges with their ground state (22 atoms, 64 k-points, further k-points of its own for the field's response): 92 s on 16 vCPUs (AMD EPYC)."]}}